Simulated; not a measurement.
{"formula": "YInSeS", "space_group": "P-6m2", "property": "Raman spectrum", "method": {"name": "harmonic modes at Γ, from force constants by displacements in r²SCAN+rVV10, and Born charges and Raman tensors by perturbation theory in r²SCAN, with Placzek's formula for a powder's areas at 532 nm and 300 K, off resonance", "program": "The DFT code, with our own scripts for the modes, their symmetries and their areas", "known_error": "In our tests on 40 insulators, half of 110 measured Raman lines were met within 1.4%, and nine in ten within 7%; the line of largest area was the one that is measured strongest in 8 of 10 crystals (whose spectra we took from memory), and no efficiency was set against a measured one."}, "notes": ["Strongest means of largest area. Widths aren't calculated, and a narrow line may stand taller.", "Only a few kinds of bond are examined in naming a mode's motion, so it may also stretch others.", "Polar modes are given at their transverse frequencies, with only the Raman area that is scattered within about 15 cm⁻¹ of those. Their longitudinal and oblique waves scatter at other frequencies, and are left out of the lines, the total and the shares.", "Stability away from Γ wasn't calculated."], "caution": "Some of these results are doubtful; see the notes after them.", "values": {"lines_allowed_by_symmetry": 10, "strongest_line_cm-1": 200, "strongest_line_percent_of_area": 80, "strongest_line_efficiency_1e-9_per_cm_per_sr": 2100, "total_efficiency_1e-9_per_cm_per_sr": 2600, "lines": [{"frequency_cm-1": 36, "symmetry": "E′", "area_percent_of_strongest": null, "kinetic_energy_and_motion": "In 97%"}, {"frequency_cm-1": 39, "symmetry": "E″", "area_percent_of_strongest": null, "kinetic_energy_and_motion": "Y 48%, Se 37%"}, {"frequency_cm-1": 48, "symmetry": "E′", "area_percent_of_strongest": null, "kinetic_energy_and_motion": "In 66%, Y 17%"}, {"frequency_cm-1": 79, "symmetry": "A1′", "area_percent_of_strongest": 3, "kinetic_energy_and_motion": "Y 45%, Se 43%"}, {"frequency_cm-1": 141, "symmetry": "E′", "area_percent_of_strongest": 3, "kinetic_energy_and_motion": "Se 61%, Y 32%; stretches Y–Se"}, {"frequency_cm-1": 142, "symmetry": "E″", "area_percent_of_strongest": 7, "kinetic_energy_and_motion": "Se 62%, Y 32%; stretches Y–Se"}, {"frequency_cm-1": 199, "symmetry": "E′", "area_percent_of_strongest": "<1", "kinetic_energy_and_motion": "S 78%, Y 22%; stretches Y–S"}, {"frequency_cm-1": 200, "symmetry": "A1′", "area_percent_of_strongest": 100, "kinetic_energy_and_motion": "Se 55%, Y 24%, S 21%; stretches Y–Se"}, {"frequency_cm-1": 203, "symmetry": "E″", "area_percent_of_strongest": 5, "kinetic_energy_and_motion": "S 80%, Y 19%; stretches Y–S"}, {"frequency_cm-1": 287, "symmetry": "A1′", "area_percent_of_strongest": 6, "kinetic_energy_and_motion": "S 67%, Y 32%; stretches Y–S"}], "optical_modes_by_where_symmetry_allows_them": {"Raman": "3A1′ + 3E″", "infrared": "4A2″", "Raman and infrared": "4E′"}, "mean_electronic_permittivity": 8.17}, "structure": {"cell": {"a": 4.017, "c": 15.207}, "sites": [["Y", "2g", 0, 0, 0.2426], ["In", "1c", "1/3", "2/3", 0], ["In", "1f", "2/3", "1/3", 0.5], ["Se", "2h", "1/3", "2/3", 0.3517], ["S", "2i", "2/3", "1/3", 0.1453]], "relaxed_in": "r²SCAN+rVV10", "starting_structure": "a calculated one from the Open Quantum Materials Database"}, "ground_state": {"method": "r²SCAN+rVV10", "program": "dft", "energy_above_hull_meV_per_atom": 73, "magnetic_order": "none"}, "notes_on_the_results": {"notes": ["Its lines under 50 cm⁻¹ aren't counted among the strongest, in the shares or in the efficiencies. They lie close to the laser's own line, and their areas go nearly as the inverse square of an unsure frequency. As calculated, and in percent of the strongest line above 50 cm⁻¹, those areas are 197 at 36, 1 at 39 and 16 at 48 cm⁻¹.", "In the vibration at 200 cm⁻¹, with the largest move of an atom taken as 0.1 Å, the first-order changes of length include +0.02 Å for Y–S (2.75 Å long) and +0.09 Å for Y–Se (2.85 Å long).", "With a least direct gap of only 2.02 eV in r²SCAN+rVV10, the Raman strengths are rough, and in our test a gap of 1.2 eV gave ZnO the wrong strongest line. They grow fast as a gap narrows, so any error in the gap shows in them, and a laser of 2.33 eV that is near the real gap, or above it, gives other strengths, by resonance.", "The remaining notes are on the crystal's structure and ground state.", "At its size, the gap in r²SCAN+rVV10 is typically 20 to 40% too narrow, by our tests, and can be under half the real one."]}, "run_times": {"this_property": ["r²SCAN+rVV10 finite-difference Γ-point phonons with their ground state (8 atoms, 98 k-points): 17 s on 16 vCPUs (AMD EPYC).", "r²SCAN DFPT permittivity and Born charges with their ground state (8 atoms, 98 k-points, further k-points of its own for the field's response): 17 s on 16 vCPUs (AMD EPYC).", "r²SCAN DFPT Raman tensors and χ⁽²⁾ with their ground state (8 atoms, 72 k-points, 300-point k-mesh for the density and further k-points of its own for the field's response): 3.2 min on 16 vCPUs (Intel Xeon).", "Together these used 61 vCPU-minutes."]}}